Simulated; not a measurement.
{"material": "amorphous SiO₂/largely crystalline HfO₂ with an oxide layer of 50% Al and 50% Mg, at 3.6×10¹⁴ cations/cm²", "family": "thinner and thicker dipole layers between amorphous silica and largely crystalline hafnia", "design": {"dopant": "Mg", "codopant": "Al", "share": 50, "cations": 4}, "added_cations_1e14_per_cm2": {"Al": 1.81, "Mg": 1.81}, "method": "Learned potentials made this structure. NEP89 quenched the two films, and PET-MAD relaxed them, and then, with every mass set to 25 u, melted the middle of the stack at 5000 K, held it at 3200 K for 4.5 ps, cooled it to 1400 K in 9 ps and then to 100 K, and relaxed it. r²SCAN at 500 eV (PAW, Γ point, dipole correction) then relaxed it for up to 12 steps, towards 0.12 eV/Å. Atoms tagged 0 stayed where the potentials put them, and those tagged 2 moved as one body. The undoped stacks' and crystalline oxides' values were calculated beforehand in the DFT code, with the same PAW files. A threshold shift is the vacuum step of a blank, which is the same stack with a layer of HfO₂, less this stack's. The blank's layer has as many cations as this one. What HSE06 adds to the blank is taken from a blank with eight. No cell was tested for whether bonds still join the silica to the hafnia.", "check_against_measurements": "At this dose the method failed its check. With La, Al and Y, mean shifts from the blank were 0.165 V off, where predicting no shift gives 0.166, though the three came out in the measured order. From the stack with no layer, which wasn't the check's zero, they were 0.05 V off. The measured values were interpolated or scaled from other doses, and the other elements and quantities are unchecked at this one. Measured with Al alone, in other stacks: +40 mV for each 10¹⁴/cm² (Suarez-Segovia et al., IEEE Electron Device Letters), and +0.12 V for 0.56 nm of its oxide (Zheng et al., IEEE Transactions on Electron Devices, 2022). Measured with Mg alone, in other stacks: −0.2 V (Ritzenthaler et al., ICICDT 2015) and −0.5 V (Sato et al., VLSI Symposium 2008), both at unknown doses.", "limits": "There is no silicon channel, gate metal or fixed charge, and the layer was put at the interface by hand. The potentials have no explicit long-range electrostatics. PET-MAD's energies favour large dipoles more than r²SCAN's do, so it probably exaggerates differences between layers. The slab's free faces can set its gap. The melt's height is fixed by an assumed volume for each oxide, which the added thickness mostly repeats.", "note": "This is one small glass. Its step scatters from glass to glass by 0.6 to 1.2 V, depending on the layer, so only the mean of many is a prediction. A state's shares are as the DFT code divides it among the atoms, and another division would give other shares.", "zero_of_the_shifts": "The blank only adds HfO₂ to HfO₂, which should shift nothing, yet its vacuum step lies 0.21 ± 0.05 V from that of the stack with no layer, for an unknown cause. So the zero of these shifts is unsure by about that much, and those from the blank were mostly more negative than the measured ones. This layer's mean shift is negative from the blank and positive from the stack with no layer, so the calculation doesn't show which way it moves a threshold.", "threshold_shift_of_all_cells_V": {"mean": -0.054, "standard_error": 0.075, "cells": 126, "mean_from_the_stack_with_no_layer": 0.156}, "r2SCAN": {"vacuum_step_hafnia_less_silica_eV": -1.843, "slab_gap_eV": 4.484, "highest_filled_state_shares": {"Si": 0.02, "O": 0.95, "Hf": 0.01, "Mg": 0.0, "Al": 0.01}, "lowest_empty_state_shares": {"Si": 0.0, "O": 0.4, "Hf": 0.6, "Mg": 0.0, "Al": 0.0}, "threshold_shift_V": -0.092, "largest_force_left_eV_per_angstrom": 0.057, "dopants": {"Al": {"effective_coordination_number": 4.34, "oxygen_bond_angstrom": 1.794, "share_of_its_oxygens_on_Si": 0.33, "share_of_its_oxygens_on_Hf": 0.67}, "Mg": {"effective_coordination_number": 4.44, "oxygen_bond_angstrom": 2.035, "share_of_its_oxygens_on_Si": 0.44, "share_of_its_oxygens_on_Hf": 0.78}}, "Si_O_Si_bridges": 41, "oxygens_on_one_Si": 14, "O_O_bonds": 0}, "structure_from_the_learned_potentials": {"cell_angstrom": [10.5, 10.5, 27.0], "elements": "Si O O O O Si Si O O O Si O Si O O Si Si O Si Si O O O O O O O Si O O Si O O O O O O O Si O Si Si O O Si O Si O O O O Si O O O O Si O O O Si O O Si O O Si O O Si Si Si O Hf Hf O O O O O O O O Hf O Hf O O O O O Hf O Hf O Hf O O O O O Hf Hf O O Hf Hf O O O O O Hf Hf O O O O Hf Hf O O O O Hf Hf O O O O Hf Hf O O Hf Hf O Hf Hf O O O Hf O Mg Mg O O Al O Al O O", "tags": "000001011011011100101010101100101100001101100101011011011110000110100100221222121111112221212121122121112212111222111122122112111222222112212211111111111", "positions_angstrom": [[2.89, 8.423, 5.597], [7.888, 6.806, 5.945], [8.286, 2.009, 6.924], [9.665, 8.575, 5.449], [4.387, 8.602, 5.022], [1.924, 2.127, 17.273], [6.776, 9.222, 8.479], [4.077, 3.048, 9.75], [2.512, 6.827, 11.756], [8.072, 8.752, 7.615], [0.929, 9.228, 13.485], [1.44, 2.979, 14.2], [1.938, 3.24, 6.664], [7.166, 10.298, 9.664], [7.214, 3.61, 13.214], [9.462, 5.378, 9.648], [1.843, 8.073, 8.138], [3.144, 2.26, 6.184], [7.776, 2.115, 13.566], [1.388, 6.0, 6.139], [6.428, 2.125, 10.269], [4.971, 0.527, 5.432], [3.858, 9.832, 15.881], [1.742, 9.541, 5.24], [0.331, 6.07, 10.202], [8.966, 5.626, 8.134], [9.71, 3.75, 9.741], [6.884, 6.92, 10.593], [0.643, 9.047, 7.597], [0.4, 2.81, 6.36], [10.261, 2.193, 9.802], [2.182, 4.626, 5.901], [1.655, 9.26, 12.022], [9.336, 2.054, 13.92], [7.006, 9.18, 5.187], [5.868, 2.868, 5.876], [1.496, 6.551, 7.67], [10.315, 5.756, 5.841], [2.682, 8.353, 11.193], [6.427, 7.802, 9.302], [8.16, 8.385, 6.02], [7.53, 1.036, 10.732], [7.378, 1.04, 12.361], [10.125, 0.452, 5.969], [8.85, 5.644, 6.51], [0.74, 5.38, 12.789], [0.329, 9.528, 6.059], [2.236, 8.332, 9.652], [4.987, 1.571, 7.936], [9.112, 1.404, 10.615], [4.236, 8.736, 11.419], [9.874, 1.693, 6.941], [9.837, 8.812, 13.364], [6.841, 8.004, 11.846], [2.157, 7.042, 5.162], [8.325, 6.168, 10.496], [5.4, 8.414, 12.542], [2.329, 4.52, 10.76], [1.722, 8.065, 14.398], [5.635, 9.435, 7.352], [4.702, 1.822, 6.343], [6.578, 3.609, 8.238], [3.113, 8.473, 7.214], [1.377, 5.657, 11.389], [4.307, 1.697, 14.278], [1.97, 3.516, 8.249], [2.462, 3.273, 9.776], [10.328, 1.296, 8.426], [8.047, 4.34, 6.046], [5.502, 2.635, 9.067], [7.188, 3.207, 6.768], [5.518, 9.542, 5.738], [3.4, 2.094, 20.151], [10.4, 0.623, 21.544], [5.365, 0.245, 15.022], [6.896, 2.093, 20.155], [5.145, 4.58, 21.92], [5.151, 7.022, 21.971], [5.22, 8.725, 18.326], [5.152, 9.83, 21.917], [1.057, 6.005, 17.671], [8.473, 5.879, 17.456], [8.759, 8.779, 18.362], [1.059, 7.606, 16.317], [2.422, 5.39, 15.358], [10.091, 4.599, 17.848], [10.397, 4.621, 19.963], [10.394, 7.344, 20.158], [10.405, 9.872, 19.959], [8.447, 0.715, 17.596], [1.652, 9.827, 21.914], [3.402, 9.43, 17.693], [3.397, 4.622, 19.965], [3.035, 5.444, 17.31], [10.398, 2.096, 20.157], [6.624, 5.023, 17.955], [3.082, 3.118, 16.592], [3.398, 7.342, 20.161], [8.646, 4.581, 21.919], [7.097, 4.173, 16.133], [6.902, 7.34, 20.152], [3.317, 3.297, 14.581], [8.7, 8.11, 14.784], [9.954, 6.605, 15.362], [1.652, 1.769, 21.967], [3.401, 0.623, 21.542], [6.162, 5.325, 13.134], [8.644, 7.025, 21.978], [2.498, 0.798, 17.921], [1.065, 0.172, 14.113], [9.842, 4.149, 15.907], [3.404, 9.867, 19.96], [6.898, 5.874, 21.548], [8.646, 3.211, 20.446], [5.754, 3.209, 18.173], [7.231, 9.056, 15.82], [4.926, 5.837, 17.606], [4.361, 4.676, 13.617], [6.897, 0.625, 21.546], [8.648, 8.46, 20.443], [5.878, 0.684, 17.094], [1.646, 4.577, 21.919], [8.652, 9.834, 21.911], [8.548, 3.324, 18.334], [7.179, 2.253, 17.02], [1.647, 8.458, 20.443], [1.37, 8.86, 18.08], [3.029, 7.445, 16.916], [7.037, 1.616, 14.981], [5.146, 1.774, 21.973], [5.147, 3.213, 20.446], [5.151, 8.459, 20.444], [1.642, 7.019, 21.973], [6.899, 9.87, 19.962], [10.393, 5.873, 21.549], [6.981, 9.601, 17.741], [1.333, 3.309, 18.276], [1.649, 3.211, 20.443], [3.395, 5.872, 21.55], [10.115, 9.086, 16.125], [8.646, 1.773, 21.973], [6.899, 4.618, 19.964], [10.18, 10.179, 17.817], [0.592, 1.532, 16.46], [0.588, 4.774, 14.535], [3.098, 6.551, 13.806], [4.953, 7.148, 13.451], [7.619, 6.299, 14.404], [8.468, 5.303, 15.668], [5.961, 5.72, 11.198], [0.363, 1.644, 14.623], [5.67, 9.691, 13.428], [1.322, 2.201, 10.33]]}, "structure_after_r2SCAN": {"cell_angstrom": [10.5, 10.5, 27.0], "elements": "Si O O O O Si Si O O O Si O Si O O Si Si O Si Si O O O O O O O Si O O Si O O O O O O O Si O Si Si O O Si O Si O O O O Si O O O O Si O O O Si O O Si O O Si O O Si Si Si O Hf Hf O O O O O O O O Hf O Hf O O O O O Hf O Hf O Hf O O O O O Hf Hf O O Hf Hf O O O O O Hf Hf O O O O Hf Hf O O O O Hf Hf O O O O Hf Hf O O Hf Hf O Hf Hf O O O Hf O Mg Mg O O Al O Al O O", "tags": "000001011011011100101010101100101100001101100101011011011110000110100100221222121111112221212121122121112212111222111122122112111222222112212211111111111", "positions_angstrom": [[2.89, 8.423, 5.597], [7.888, 6.806, 5.945], [8.286, 2.009, 6.924], [9.665, 8.575, 5.449], [4.387, 8.602, 5.022], [1.482, 1.914, 17.138], [6.776, 9.222, 8.479], [4.06, 3.03, 9.761], [2.293, 6.768, 11.805], [8.072, 8.752, 7.615], [0.578, 9.04, 13.409], [1.033, 2.778, 14.081], [1.938, 3.24, 6.664], [7.149, 10.297, 9.631], [6.818, 3.424, 13.096], [9.367, 5.329, 9.652], [1.843, 8.073, 8.138], [3.144, 2.26, 6.184], [7.398, 1.954, 13.497], [1.388, 6.0, 6.139], [6.43, 2.133, 10.243], [4.971, 0.527, 5.432], [3.422, 9.569, 15.712], [1.742, 9.541, 5.24], [0.22, 6.058, 10.174], [8.966, 5.626, 8.134], [9.65, 3.71, 9.739], [6.756, 6.832, 10.57], [0.643, 9.047, 7.597], [0.4, 2.81, 6.36], [10.227, 2.168, 9.815], [2.182, 4.626, 5.901], [1.435, 9.166, 12.02], [8.936, 1.941, 13.908], [7.006, 9.18, 5.187], [5.868, 2.868, 5.876], [1.496, 6.551, 7.67], [10.315, 5.756, 5.841], [2.496, 8.276, 11.216], [6.414, 7.808, 9.316], [8.16, 8.385, 6.02], [7.489, 1.004, 10.695], [7.186, 0.863, 12.279], [10.125, 0.452, 5.969], [8.85, 5.644, 6.51], [0.527, 5.161, 12.669], [0.329, 9.528, 6.059], [2.138, 8.296, 9.666], [4.987, 1.571, 7.936], [9.077, 1.38, 10.643], [4.056, 8.638, 11.396], [9.874, 1.693, 6.941], [9.516, 8.572, 13.207], [6.662, 7.839, 11.9], [2.157, 7.042, 5.162], [8.181, 6.042, 10.507], [5.186, 8.268, 12.52], [2.284, 4.532, 10.708], [1.33, 7.874, 14.343], [5.635, 9.435, 7.352], [4.702, 1.822, 6.343], [6.578, 3.609, 8.238], [3.113, 8.473, 7.214], [1.236, 5.575, 11.344], [3.85, 1.538, 14.155], [1.97, 3.516, 8.249], [2.441, 3.256, 9.769], [10.328, 1.296, 8.426], [8.047, 4.34, 6.046], [5.489, 2.646, 9.059], [7.188, 3.207, 6.768], [5.518, 9.542, 5.738], [2.891, 1.866, 20.004], [9.89, 0.396, 21.397], [4.89, 0.092, 14.912], [6.386, 1.866, 20.009], [4.635, 4.353, 21.774], [4.641, 6.794, 21.825], [4.735, 8.502, 18.184], [4.642, 9.603, 21.77], [0.573, 5.777, 17.552], [8.025, 5.656, 17.327], [8.266, 8.546, 18.222], [0.57, 7.382, 16.206], [2.013, 5.178, 15.262], [9.627, 4.357, 17.709], [9.887, 4.394, 19.817], [9.885, 7.117, 20.012], [9.896, 9.645, 19.813], [7.962, 0.487, 17.468], [1.143, 9.6, 21.768], [2.935, 9.194, 17.527], [2.888, 4.394, 19.818], [2.563, 5.217, 17.226], [9.888, 1.868, 20.011], [6.16, 4.799, 17.8], [2.624, 2.92, 16.463], [2.888, 7.115, 20.014], [8.136, 4.353, 21.772], [6.662, 3.961, 15.993], [6.393, 7.113, 20.006], [2.889, 3.16, 14.453], [8.268, 7.914, 14.571], [9.506, 6.403, 15.195], [1.142, 1.542, 21.82], [2.891, 0.396, 21.395], [5.788, 5.156, 12.992], [8.134, 6.798, 21.832], [2.084, 0.582, 17.747], [0.626, -0.027, 14.07], [9.415, 3.965, 15.769], [2.894, 9.64, 19.814], [6.389, 5.647, 21.401], [8.137, 2.983, 20.299], [5.279, 2.992, 18.013], [6.815, 8.782, 15.706], [4.461, 5.608, 17.456], [3.988, 4.54, 13.526], [6.387, 0.398, 21.4], [8.138, 8.233, 20.297], [5.408, 0.466, 16.946], [1.136, 4.35, 21.773], [8.142, 9.606, 21.765], [8.053, 3.108, 18.195], [6.718, 2.034, 16.89], [1.138, 8.231, 20.296], [0.875, 8.659, 17.938], [2.542, 7.218, 16.819], [6.603, 1.419, 14.858], [4.636, 1.546, 21.827], [4.638, 2.985, 20.299], [4.641, 8.231, 20.298], [1.132, 6.792, 21.826], [6.389, 9.643, 19.816], [9.884, 5.646, 21.402], [6.499, 9.36, 17.58], [0.874, 3.081, 18.151], [1.139, 2.984, 20.297], [2.886, 5.645, 21.404], [9.628, 8.86, 15.975], [8.136, 1.546, 21.826], [6.39, 4.391, 19.818], [9.679, 9.937, 17.671], [0.129, 1.347, 16.358], [0.168, 4.573, 14.387], [2.808, 6.422, 13.826], [4.674, 7.012, 13.404], [7.209, 6.071, 14.267], [8.035, 5.107, 15.54], [5.739, 5.651, 11.059], [-0.045, 1.464, 14.537], [5.453, 9.567, 13.374], [1.293, 2.196, 10.339]]}, "run_times": ["melt and quench of 2 cells with the learned potential PET-MAD, 64 runs (153 atoms): 1,910 to 5,342 s each on 4 vCPUs (AMD EPYC, Intel Xeon).", "r²SCAN relaxation, 128 runs (153 atoms): 105 to 599 s each on 16 vCPUs (AMD EPYC, Intel Xeon).", "HSE06 single point, 3 runs (153 atoms): 315 to 392 s each on 16 vCPUs (AMD EPYC)."]}